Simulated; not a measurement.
{"formula": "GeSb2Te4", "space_group": "R3m", "property": "point defect", "of": {"defect": "Te on Sb's site", "site": ["Sb", "3a", 0, 0, 0.5739]}, "method": {"name": "r²SCAN+rVV10 supercell at one k-point, searched from several starting structures in PBEsol, corrected for its size, and set against HSE06's band edges", "program": "VASP 6.6.1, with our DFT code for the band edges and the permittivity, and pydefect 0.10.1 for the correction", "known_error": "This sort of defect wasn't checked systematically, but donors' levels deeper than 0.1 eV were 0.4 eV from measured ones on average, and anion vacancies' 0.6 eV; formation energies were 0.5 eV off for Schottky and Frenkel pairs, nearly all in halides, and a like calculation of neutral oxygen vacancies was 0.8 eV off."}, "notes": ["Only the nearest neighbours are listed, so longer bonds may be left out.", "The remaining notes are on the crystal's structure and ground state.", "Without spin–orbit coupling, a narrow gap in r²SCAN+rVV10 of a compound of Sb, Te, Hg or Tl can be too wide as well as too narrow.", "With spin–orbit coupling a gap in r²SCAN+rVV10 is usually too narrow, so it needn't be nearer the real one than the gap without."], "caution": "Some of these results are doubtful; see the notes after them.", "structure": {"cell": {"a": 4.243, "c": 41.948}, "sites": [["Ge", "3a", 0, 0, 0], ["Sb", "3a", 0, 0, 0.1452], ["Sb", "3a", 0, 0, 0.5739], ["Te", "3a", 0, 0, 0.2821], ["Te", "3a", 0, 0, 0.4379], ["Te", "3a", 0, 0, 0.7], ["Te", "3a", 0, 0, 0.8603]], "relaxed_in": "r²SCAN+rVV10", "starting_structure": "a calculated one from the Materials Project"}, "values": {"host_band_gap_eV": 0.4, "stable_charges": [1, -1], "further_charges_may_be_stable": true, "transition_levels": [{"charges": "+1/-1", "above_valence_band_eV": 0.18, "below_conduction_band_eV": 0.22}], "formation_energy_with_fermi_level_at_valence_band_top_eV": {"+1": 0.89, "0": 1.08, "-1": 1.24}, "formation_energy_with_fermi_level_in_mid_gap_eV": 1.04, "growth_for_these_energies": {"favours_the_defect": "most", "chemical_potentials_from_elements_at_0_K_eV": {"Te": -0.14, "Sb": -0.11}, "in_equilibrium_with": ["the phases into which the crystal would decompose, in its place", "elemental Ge", "solid GeSbTe₃ (structure by analogy)", "solid GeSb₆Te₁₀ (structure by analogy)"]}}, "ground_state": {"method": "r²SCAN+rVV10", "program": "our DFT code", "energy_above_hull_meV_per_atom": 15, "magnetic_order": "none"}, "notes_on_the_results": {"notes": ["Charges from +1 to −1 were calculated, in a supercell of 49 atoms whose images lie 11.2 Å apart. There, at one mean-value k-point, away from Γ, VASP relaxed twelve defect structures with PBEsol, and then, with r²SCAN+rVV10, the best at each charge that the defect held. A relaxation stops, often at its first step in the second functional, once it is predicted to gain under 4 meV more in the first or 8 meV in the second, and that gain is counted. One that runs out of steps may have up to 50 meV left. The size correction (after Kumagai and Oba) uses a static permittivity of 34 to 156 by axis, from our DFT code's perturbation theory with r²SCAN. That functional gives this crystal a direct gap of only 0.25 eV, so the permittivity is a rough one, from a coarse k-mesh that avoids the points of high symmetry. Of two sites it is on the one that is lowest at a charge of +1, by 0.01 eV in PBEsol. Its other charges were started only there, and on another site its levels may differ.", "Aligned by the mean electrostatic potential, HSE06's valence-band top lies 0.05 eV below r²SCAN+rVV10's, and its conduction-band bottom 0.07 eV above r²SCAN+rVV10's, whose gap is 0.28 eV with the supercell's settings. Spin–orbit coupling is left out, and may narrow that gap by up to a few tenths of an eV. Unless it is said below, a deep level stays put while those edges move, so its depth changes by that edge's shift.", "The level (+1/−1) takes more than one electron at once, but there the charge 0 lies 0.02 eV higher, so near that a negative U isn't shown.", "At a charge of +1, it has 6 Te at 3.02 to 3.21 Å, where Sb had 6 Te at 3.00 to 3.14 Å. At a charge of −1, it has 6 Te at 2.96 to 3.37 Å, where Sb had 6 Te at 3.00 to 3.14 Å.", "These energies put the crystal 15 meV per atom above its competing phases of other formulas, which is within the functional's error, so it is taken as level with them, which narrows the chemical potentials' range or fixes them.", "At a charge of +1 the defect can capture an electron from the conduction-band bottom, which frees 0.20 eV. Its luminescence isn't settled, since with the atoms held the charge of 0 didn't stay on the defect, so these numbers are only for information. The atoms then move, by 3.7 amu^½ Å in mass-weighted distance, and give 0.16 eV to phonons, so the emission peaks at 0.04 eV. By the forces that set off that motion, the phonons' mean energy is 10 meV, and so the Huang–Rhys factor is 15. That makes the band 0.09 eV wide at half its height in the cold, and 0.21 eV at 300 K. The two states' parabolas cross 0.00 eV up, which is the classical barrier to capture without light. Any error in HSE06's gap passes into these energies. This capture is at the level (+1/0), 0.20 eV above the valence-band top and 0.20 eV below the conduction-band bottom. That isn't among the levels above, since the state at a charge of 0 misses being stable by 0.02 eV where it comes nearest. In that state, with one unpaired electron and 47% of the atoms' spin on two Te, it has 6 Te at 3.00 to 3.26 Å, where Sb had 6 Te at 3.00 to 3.14 Å.", "Not every starting structure settled in the search for a distortion that traps a hole at a charge of −1, so a lower state at a charge of 0 may have been missed.", "The remaining notes are on the crystal's structure and ground state.", "Another structure of this formula, one from Alexandria in space group R-3m, lies 7 meV per atom below the crystal."]}, "run_times": {"this_property": ["Our DFT code, r²SCAN single point, 2 runs (7 atoms): 5 s (49 k-points) and 8 s (196 k-points) on 4 vCPUs (AMD EPYC 9R45).", "Our DFT code, r²SCAN single point with band energies, 4 runs (7 atoms): from 6 s (121 k-points, bands at 3 k-points) to 14 s (121 k-points, bands at 88 k-points) on 4 vCPUs, summing to 39 s.", "Our DFT code, HSE06 single point with band energies, 2 runs (7 atoms, 100 k-points, bands at 3 k-points): 74 to 80 s each on 16 vCPUs (AMD EPYC).", "Our DFT code, r²SCAN DFPT permittivity and Born charges with their ground state (7 atoms, 49 k-points): 4.8 min on 4 vCPUs (Intel Xeon 6975P-C).", "Our DFT code, r²SCAN DFPT Γ-point phonons with their ground state (7 atoms, 49 k-points): 14 min on 4 vCPUs (AMD EPYC 9R45).", "pydefect, finite-size charge corrections, 12 runs: 2 to 3 s each on 4 vCPUs, summing to 26 s.", "Its runs, timed or not, include those on the perfect crystal, and any on an element, but not those behind its hull of competing phases."]}}